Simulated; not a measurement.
{"formula": "CaWO4", "space_group": "I4_1/a", "property": "the gap, split-off energies, and Rashba and valley splittings of an insulator", "method": {"name": "a study of the band edges with spin–orbit coupling, starting from the crystal as relaxed in r²SCAN", "program": "dft", "settings": {"functional": "r2SCAN"}, "run_in": "r²SCAN with spin–orbit coupling", "as_run": ["The DFT code calculated the crystal again in r²SCAN with spin–orbit coupling, self-consistently and with no atom moved."], "in_general": "The DFT code finds the band edges self-consistently with spin–orbit coupling, on the ground state's structure. A Rashba or other linear coefficient is half the slope at which the spins' branches part, from where time reversal joins them. In r²SCAN, split-off energies lie typically 5% under the measurements in Carrier and Wei (arXiv:cond-mat/0403409). One giant Rashba splitting matches Sakano's photoemission (arXiv:1205.3005). The gaps are too narrow. The DFT code gives the levels and spins. Our own scripts take their differences and slopes, and take the crystal field out of a split-off energy by Hopfield's model."}, "notes": ["The DFT code calculated the crystal again in r²SCAN with spin–orbit coupling, self-consistently and with no atom moved.", "The crystal has an inversion, which with time reversal keeps every level twofold, so no band's spins are split."], "values": {"band_gap_with_spin–orbit_coupling_in_r²SCAN_in_eV": 4.56, "split-off_energy_of_the_valence_edge_in_r²SCAN_in_eV": null, "spin_splitting_at_the_valence_edge_in_r²SCAN_in_meV": 0, "linear_coefficient_of_the_valence_edge's_spin_splitting_in_r²SCAN_in_eV_Å": 0, "share_of_Rashba's_pattern_in_the_valence_edge's_spins_in_r²SCAN_in_%": 0, "share_of_the_valence_edge's_spins_on_one_axis_in_r²SCAN_in_%": null, "overall_share_of_the_valence_edge's_spins_on_one_axis_in_r²SCAN_in_%": null, "split-off_energy_of_the_conduction_edge_in_r²SCAN_in_eV": null, "spin_splitting_at_the_conduction_edge_in_r²SCAN_in_meV": 0, "linear_coefficient_of_the_conduction_edge's_spin_splitting_in_r²SCAN_in_eV_Å": 0, "share_of_Rashba's_pattern_in_the_conduction_edge's_spins_in_r²SCAN_in_%": 0, "share_of_the_conduction_edge's_spins_on_one_axis_in_r²SCAN_in_%": null, "overall_share_of_the_conduction_edge's_spins_on_one_axis_in_r²SCAN_in_%": null, "valley_splitting_of_the_valence_edge_in_r²SCAN_in_meV": 0}, "structure": {"origin_choice": 2, "cell": {"a": 5.241, "c": 11.345}, "sites": [["Ca", "4a", 0, 0.25, 0.125], ["W", "4b", 0, 0.25, 0.625], ["O", "16f", 0.1539, 0.0086, 0.7109]], "relaxed_in": "r²SCAN", "starting_structure": "a measured one from the Crystallography Open Database"}, "notes_on_the_results": {"notes": ["Band gap with the coupling: 4.56 eV, direct, at Γ, against 4.60 eV without it.", "Without the coupling, neither edge is a threefold level that lies clear of the other bands, so no split-off energy is given."]}, "run_times": {"this_calculation": ["r²SCAN+SOC single point with band energies (12 atoms, 75 k-points, with a search for the band edges over many further k-points): 35 s on 16 vCPUs (Intel Xeon)."]}}